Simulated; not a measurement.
{"formula": "Sr2AgSn3", "space_group": "Cm", "property": "Bader charges", "method": {"name": "r²SCAN, with Bader's analysis of the density", "program": "our DFT code", "known_error": "In our tests on over 100 crystals, our DFT code's and VASP's mean charges of an element differed by 0.01 e in the median, and by about 0.3 e at most, in perchlorates, where our DFT code's match a calculation with all the electrons."}, "notes": ["Sites are numbered by element in the order of the structure's list, and are given only where an element's atoms differ by 0.05 e or more.", "A Bader charge is not an oxidation state: in a salt it's usually smaller, and in an alloy it also counts how the atoms share the space.", "Our own script averages the atoms' charges, and gives any maximum of the density on a bond between two like atoms of a non-metal or metalloid to those atoms.", "Electrons between the atoms, as in an electride, count as an atom's unless the density has a maximum there.", "The values leave out spin–orbit coupling."], "structure": {"cell": {"a": 11.699, "b": 5.124, "c": 7.914, "beta": 132.8}, "sites": [["Sr", "2a", 0, 0, 0], ["Sr", "2a", 0.0944, 0, 0.5907], ["Ag", "2a", 0.3791, 0, 0.5582], ["Sn", "2a", 0.384, 0, 0.1888], ["Sn", "2a", 0.6944, 0, 0.9899], ["Sn", "2a", 0.7186, 0, 0.4055]], "relaxed_in": "r²SCAN", "starting_structure": "a calculated one from the Alexandria database"}, "values": {"mean_charges_e": {"Sr": 1.35, "Ag": -0.61, "Sn": -0.69}, "charges_of_unlike_sites_e": {"Sn1": -0.73, "Sn2": -0.67, "Sn3": -0.68}, "mean_basin_volumes_Å3": {"Sr": 21.1, "Ag": 27.7, "Sn": 34.7}}, "ground_state": {"method": "r²SCAN", "program": "our DFT code", "energy_above_hull_meV_per_atom": 64, "magnetic_order": "none"}, "run_times": {"this_property": ["Our DFT code, r²SCAN single point with Bader charges (6 atoms, 560 k-points): 40 s on 4 vCPUs (AMD EPYC)."]}}